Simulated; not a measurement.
{"material": "amorphous As₃₉Se₅₅S₆", "family": "selector and phase-change alloys", "design": {"base": "Se", "second": "As", "second_percent": 39, "third": "S", "third_percent": 6, "fourth": null, "fourth_percent": 0}, "nominal_atomic_percent": {"As": 39.0, "S": 6.0, "Se": 55.0}, "method": "One cell of this glass, which learned potentials quenched from the melt and DFT then relaxed. One cell's values scatter about the glass's. The melts were cooled under a load, which was chosen to bring six trial glasses near their measured densities. So fast a quench leaves more disorder than a real glass has, and the composition may really crystallise or unmix. VASP then calculated the cells in r²SCAN+rVV10 at one k-point, without spin. A cell counts as relaxed if no force is over 0.15 eV/Å. A learned potential proposes how the ions follow a strain or a field, and directions in which it slides are pinned. That can leave one cell's modulus a fifth too high. The moduli are Voigt's averages, an upper bound. Neighbours are counted within 0.4 Å of the sum of their covalent radii but not across four-membered rings, and their means are over the atoms. The mean bond length averages each kind of bond's median. The formation energy is from the elements' crystals and molecules, whose runs had their own cutoff and k-meshes, with no correction. The electrons' responses are plain r²SCAN's. The spectrum is of independent electrons on a finer mesh, with the empty bands raised by HSE06's shift. Tauc's line is fitted where α is 100,000 to 400,000 per cm. The index is at 1550 nm, from that spectrum alone. The index leaves out the defects' absorption, below the Tauc gap or under 0.25 eV in r²SCAN. A nearly gapless cell's index can be a fifth from the others'.", "check_against_measurements": {"summary": "Against measurements on chalcogenide films and glasses, this method's mean error, and its root-mean-square error in a change, were: density 3% low and 4% (32 cases, and 1 with no value); Young's modulus 14% low and 20% (32 cases); index 7% high and 11% (18 cases); dielectric constant κ 4% high and 24% (8 cases, and 2 with no value); Tauc gap 22% low and 29% (27 cases). Over amorphous materials of all sorts, they were 1% high and 2% for 50 bond lengths, and 1% high and 13% for 53 coordination numbers. Between like materials the Tauc gap did no better than predicting no change. There were too few cases to judge dielectric constant κ. No formation energy or thermal conductivity was compared.", "properties": {"density": {"bar": "met", "least_change_taken_as_resolved": "10%"}, "Young's modulus": {"bar": "missed, with an error in a change of 20%, against a bar of 13% and 44% for predicting no change", "least_change_taken_as_resolved": "22%"}, "refractive index": {"bar": "missed, with an error in a change of 11%, against a bar of 3.5% and 22% for predicting no change", "least_change_taken_as_resolved": "13%"}, "mean bond length": {"bar": "missed, with an error in a change of 2.7% among films, against a bar of 2% and 22% for predicting no change", "least_change_taken_as_resolved": "4%"}, "mean coordination number": {"bar": "missed, with an error in a change of 13% (15% among films), against a bar of 10% and 69% for predicting no change", "least_change_taken_as_resolved": "17%"}}, "failed": {"Tauc gap, between like materials": "an error in a change of 29%, against a bar of 9% and 24% for predicting no change"}}, "atoms_in_the_cell": {"As": 38, "S": 6, "Se": 54}, "density_g_per_cm3": 4.383, "youngs_modulus_gpa": 16.569, "mean_coordination": 2.408, "mean_bond_length_angstrom": 2.41, "formation_energy_ev_per_atom": -0.044, "refractive_index": 2.902, "tauc_gap_ev": 1.759, "bulk_modulus_gpa": 14.706, "shear_modulus_gpa": 6.314, "hse06_gap_between_levels_at_gamma_ev": 0.718, "failures": ["It gave no response to a field. Its ε∞ was very uneven or far too large, as a level in the gap can make it, and is left out."], "structure_from_the_learned_potential": {"cubic_cell_side_angstrom": 14.134, "positions_angstrom": {"As": [[7.905, 5.65, 7.72], [8.428, 10.034, 13.241], [0.609, 4.218, 2.521], [13.41, 9.423, 6.607], [1.866, 2.614, 6.896], [1.423, 3.604, 13.205], [6.58, 4.066, 2.837], [8.456, 11.745, 7.268], [4.312, 3.543, 3.759], [4.41, 0.653, 11.951], [13.835, 1.024, 4.34], [2.116, 10.751, 1.105], [3.683, 10.445, 4.519], [12.636, 1.253, 10.56], [6.005, 7.186, 12.448], [4.446, 7.072, 2.093], [12.089, 9.405, 12.722], [2.295, 4.024, 9.945], [7.999, 1.094, 2.185], [2.21, 7.053, 10.649], [12.928, 4.783, 10.812], [3.446, 10.963, 7.688], [6.869, 2.751, 13.416], [2.8, 13.979, 1.092], [7.319, 12.824, 10.532], [11.144, 2.774, 2.674], [11.41, 0.152, 7.307], [1.308, 6.275, 7.095], [9.025, 12.956, 1.89], [6.989, 13.783, 4.888], [11.207, 12.062, 10.192], [2.784, 10.247, 11.066], [11.892, 5.719, 0.879], [11.854, 9.151, 2.049], [9.127, 5.339, 11.195], [10.188, 7.612, 5.853], [6.052, 6.966, 5.325], [10.836, 11.347, 4.663]], "S": [[10.598, 7.718, 0.886], [1.416, 8.716, 12.024], [10.048, 9.687, 3.333], [10.517, 4.916, 2.56], [5.848, 5.461, 1.281], [12.613, 12.818, 8.574]], "Se": [[9.147, 2.07, 4.019], [13.406, 3.067, 0.972], [0.828, 12.72, 1.684], [7.643, 5.314, 4.542], [10.225, 5.557, 7.249], [11.008, 14.009, 11.636], [4.77, 0.268, 4.194], [1.714, 1.861, 3.447], [0.076, 4.212, 7.351], [0.23, 5.664, 12.558], [8.149, 6.209, 13.245], [4.194, 11.957, 1.281], [6.536, 9.477, 11.839], [2.345, 12.043, 5.843], [5.577, 0.774, 14.082], [13.628, 7.291, 5.571], [11.918, 2.979, 12.074], [5.025, 8.465, 0.165], [7.748, 1.935, 11.334], [11.286, 6.505, 11.252], [2.367, 1.756, 9.116], [7.474, 11.937, 3.424], [8.305, 12.39, 12.726], [8.993, 2.087, 0.225], [11.742, 10.975, 0.372], [3.525, 8.888, 6.372], [1.52, 10.972, 9.102], [7.91, 3.241, 8.108], [6.221, 12.438, 6.714], [7.614, 10.728, 9.325], [3.717, 5.162, 8.486], [11.121, 13.155, 3.054], [13.189, 10.957, 4.659], [11.096, 9.282, 7.357], [4.983, 12.593, 11.036], [9.11, 13.951, 8.032], [4.992, 2.147, 5.609], [3.719, 5.558, 4.737], [13.724, 6.612, 2.058], [0.415, 7.377, 9.058], [8.003, 8.488, 6.34], [13.116, 10.975, 11.161], [6.003, 8.385, 3.382], [2.505, 4.507, 0.975], [2.279, 14.074, 12.817], [6.27, 2.88, 9.711], [7.863, 6.828, 9.828], [0.412, 0.712, 6.632], [11.449, 2.15, 8.641], [12.498, 3.052, 4.66], [4.046, 8.548, 9.909], [3.592, 3.94, 11.99], [2.04, 9.379, 3.096], [9.963, 9.315, 11.563]]}}, "structure_relaxed_by_dft": {"cubic_cell_side_angstrom": 14.039, "positions_angstrom": {"As": [[7.309, 5.42, 7.703], [9.143, 10.108, 14.01], [0.709, 4.355, 2.535], [12.849, 9.191, 6.94], [2.072, 2.522, 6.699], [1.49, 3.781, 13.015], [6.344, 4.218, 2.271], [8.093, 11.576, 7.77], [4.101, 3.637, 3.4], [4.456, 0.781, 12.106], [13.86, 1.049, 4.317], [1.508, 10.562, 0.809], [3.546, 10.352, 3.814], [12.46, 1.437, 10.588], [6.946, 6.094, 11.687], [4.461, 7.314, 1.354], [12.178, 9.319, 12.761], [2.535, 3.964, 9.814], [7.811, 1.179, 2.556], [2.707, 7.165, 10.454], [13.511, 5.135, 10.456], [3.314, 10.937, 7.082], [7.104, 2.706, 13.5], [2.752, 13.664, 1.123], [7.419, 12.566, 11.121], [11.054, 2.62, 2.826], [11.286, 0.039, 7.43], [1.37, 6.278, 6.984], [8.675, 12.867, 2.535], [6.759, 14.011, 5.699], [11.187, 12.068, 10.354], [2.738, 10.48, 10.4], [11.905, 5.459, 0.871], [11.591, 9.035, 2.311], [9.993, 4.734, 10.591], [9.653, 7.443, 5.594], [5.868, 7.243, 4.536], [10.53, 11.26, 5.005]], "S": [[10.457, 7.611, 1.085], [1.69, 9.0, 11.673], [9.755, 9.732, 3.454], [10.454, 4.765, 2.502], [5.888, 5.664, 0.659], [12.629, 12.837, 8.774]], "Se": [[9.068, 2.278, 4.263], [13.326, 3.177, 1.017], [0.639, 12.673, 1.713], [7.356, 5.384, 4.071], [9.53, 5.3, 6.821], [11.0, 14.016, 11.833], [4.492, 0.639, 5.166], [1.839, 1.754, 3.247], [0.318, 4.129, 7.278], [0.464, 5.954, 12.498], [8.981, 5.272, 12.738], [3.745, 11.45, 0.727], [6.918, 8.341, 12.598], [2.406, 12.082, 5.155], [5.463, 1.033, 0.253], [13.395, 7.213, 5.716], [11.866, 3.414, 11.885], [4.661, 8.392, 13.202], [7.823, 1.687, 11.417], [11.568, 6.542, 10.257], [2.97, 1.788, 8.841], [7.166, 12.093, 4.249], [7.73, 11.966, 13.489], [9.041, 1.74, 0.543], [11.53, 10.937, 0.514], [3.553, 8.854, 5.755], [1.31, 10.771, 8.365], [7.648, 3.052, 8.115], [5.988, 12.712, 7.544], [7.465, 10.491, 9.841], [3.896, 5.42, 8.532], [10.857, 13.171, 3.54], [12.882, 10.833, 5.09], [10.444, 8.931, 7.336], [5.039, 12.547, 11.352], [9.115, 13.698, 8.453], [5.173, 2.904, 5.416], [3.351, 5.733, 4.028], [13.607, 6.548, 2.138], [0.62, 7.244, 9.113], [7.46, 8.366, 6.061], [13.134, 10.831, 11.173], [6.041, 8.678, 2.589], [2.542, 4.657, 0.922], [2.222, 0.242, 12.84], [6.201, 2.449, 9.847], [8.191, 6.653, 9.66], [0.536, 0.665, 6.587], [11.277, 2.158, 8.614], [12.54, 3.038, 4.71], [4.185, 8.763, 9.412], [3.715, 3.975, 11.906], [1.71, 9.173, 2.777], [9.938, 9.394, 11.849]]}}, "run_times": ["melt and quench on a learned NEP in LAMMPS, and an anneal on PET-MAD-S 1.6, 6 runs (98 to 102 atoms): 740 to 1,460 s each on 4 vCPUs (AMD EPYC, Intel Xeon).", "r²SCAN+rVV10 relaxation in VASP, 6 runs (98 to 102 atoms): 590 to 2,590 s each on 16 vCPUs (AMD EPYC, Intel Xeon).", "r²SCAN response to a field in VASP, 4 runs (98 to 102 atoms): 1,636 to 4,001 s each on 16 vCPUs (AMD EPYC).", "r²SCAN+rVV10 force constants in VASP, 4 runs (98 to 102 atoms): 665 to 765 s each on 16 vCPUs (AMD EPYC).", "r²SCAN+rVV10 elastic constants in VASP, 6 runs (98 to 102 atoms): 695 to 1,268 s each on 16 vCPUs (AMD EPYC, Intel Xeon).", "HSE06 levels in VASP, 4 runs (98 to 102 atoms): 170 to 254 s each on 16 vCPUs (AMD EPYC, Intel Xeon).", "r²SCAN optical spectrum in VASP, 4 runs (98 to 102 atoms): 418 to 776 s each on 16 vCPUs (AMD EPYC, Intel Xeon)."]}